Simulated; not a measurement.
{"formula": "Ti3Rh2Au", "space_group": "P4/mmm", "property": "magnetic ground state among collinear orders", "method": {"name": "r²SCAN", "program": "dft", "known_error": "On metals with no moment on V to Ni or in an f shell in our tests, it told rightly whether a magnet has a net moment or is an antiferromagnet in 4 of 7, gave moments to 7 of 18 that have no magnetic order, and made weak magnets' moments several times too large. Its competing phases and elements may have used any of our builds. Put on one zero, their energies agreed within 0.13 meV per atom in nine of ten, but about one magnetic run in fifty ended in another state."}, "notes": ["The moments are spins alone, and a site's is that within a sphere whose radius is about 0.4 of its atom's shortest bond.", "A label such as Ti1 counts that element's sites, in the structure's order.", "The values with spin–orbit coupling rest on a further run, with no atom moved and the spins started along c. All the others leave it out.", "The polarisation is averaged over about 0.1 eV.", "r²SCAN can give a metal moments that are too large, or that the real one lacks, and can choose the wrong order."], "caution": "Some of these results are doubtful; see the notes after them.", "structure": {"cell": {"a": 2.953, "c": 10.683}, "sites": [["Ti", "1a", 0, 0, 0], ["Ti", "2g", 0, 0, 0.3162], ["Rh", "2h", 0.5, 0.5, 0.149], ["Au", "1d", 0.5, 0.5, 0.5]], "relaxed_in": "r²SCAN", "starting_structure": "a calculated one from the Alexandria database"}, "values": {"magnetic_order": "ferromagnetic", "kind_of_order_is_decided_in_this_method": true, "net_moment_μB_per_formula_unit": 1.86, "magnetisation_T": 0.23, "site_moments_μB": {"Ti1": -0.09, "Ti2": 0.72, "Rh": 0.04, "Au": 0.05}, "spin_polarisation_at_fermi_level_percent": 2, "with_spin_orbit": {"sizes_of_spin_moments_μB": {"Ti": {"from": 0.1, "to": 0.69}}, "net_spin_moment_μB_per_formula_unit": 1.76}, "without_it_on_the_same_k_points": {"sizes_of_spin_moments_μB": {"Ti": {"from": 0.1, "to": 0.71}}, "net_spin_moment_μB_per_formula_unit": 1.82}, "list_of_orders": [{"order": "parallel spins", "energy_meV_per_magnetic_atom": 0}, {"order": "spins opposed in none of the Ti2–Ti2 pairs at 2.95 Å, all at 3.93 Å and none at 6.76 Å", "energy_meV_per_magnetic_atom": 4.4}, {"order": "spins opposed in none of the Ti2–Ti2 pairs at 2.95 Å, none at 3.93 Å and all at 6.76 Å", "energy_meV_per_magnetic_atom": 7.6}, {"order": "spins opposed in none of the Ti2–Ti2 pairs at 2.95 Å, all at 3.93 Å and all at 6.76 Å", "energy_meV_per_magnetic_atom": 9.4}]}, "ground_state": {"method": "r²SCAN", "program": "dft", "energy_above_hull_meV_per_atom": 32}, "notes_on_the_results": {"notes": ["By their coarse meshes of k-points, the list's energies can be several meV off.", "This is the lowest state found from 14 collinear starts. The list's distances and energies, per magnetic atom, are from rougher runs with fewer k-points, on the structure relaxed from parallel spins. With the two compared states relaxed and with the full k-points, the best other state lies 7.6 meV per magnetic atom higher. The list leaves out further states, from +15.2 up. The atoms that count as magnetic here are 2/3 of the Ti."]}}